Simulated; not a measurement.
{"formula": "K2LiTbCl6", "space_group": "P2_1/c", "property": "refractive index and optical absorption", "method": {"name": "r²SCAN+rVV10 by independent particles, moved to HSE06's gap, without excitons, local fields, phonons or spin–orbit coupling", "program": "our DFT code", "known_error": "We have no test with 4f electrons held in the core, and in our tests on 54 other crystals with direct gaps over 1.2 eV, it missed the refractive index measured below the gap by 3% on average."}, "notes": ["The 4f electrons of Tb are held in the core, so every transition from or to them is missing, and the real crystal can absorb light below these onsets.", "The onsets rest on HSE06's gap, which is too narrow in such halides, and leave out excitons, which lower a real edge and so take back part of that error. In our tests on five, that gap lay from 1.5 eV under the measured edge of absorption to 0.3 above it.", "The remaining notes are on the crystal's structure and ground state.", "Tb is calculated as trivalent, with its 4f electrons held in the core, so their moment and levels are left out. Its PAW file is pslibrary's, regenerated with an added f projector that was set by agreement with VASP.", "The gap in r²SCAN+rVV10 is usually too narrow, but the 4f levels that are left out, above all Pr's and Tb's, can really lie inside a wide gap, and make the real one narrower still."], "values": {"refractive_index_at_long_wavelengths": 1.68, "electronic_permittivity": 2.84, "refractive_index_at_589_nm": 1.71, "birefringence_at_long_wavelengths": 0.003, "birefringence_at_589_nm": 0.004, "abbe_number": 44, "onset_of_direct_absorption_at_1_per_μm_eV": 6.8, "onset_above_band_gap_eV": 0.03, "onset_of_direct_absorption_at_10_per_μm_eV": 6.87, "direct_absorption_at_589_nm_per_μm": 0, "efficiency_of_an_ideal_solar_cell_0.5_μm_thick_by_direct_absorption_percent": 0.0}, "structure": {"cell": {"a": 7.029, "b": 7.302, "c": 12.227, "beta": 124.63}, "sites": [["K", "4e", 0.2295, 0.0651, 0.7487], ["Li", "2a", 0, 0, 0], ["Tb", "2d", 0.5, 0, 0.5], ["Cl", "4e", 0.153, 0.2038, 0.4568], ["Cl", "4e", 0.2573, 0.7, 0.4585], ["Cl", "4e", 0.328, 0.0155, 0.2447]], "relaxed_in": "r²SCAN+rVV10", "starting_structure": "a calculated one from the Alexandria database"}, "ground_state": {"method": "r²SCAN+rVV10", "program": "our DFT code", "energy_above_hull_meV_per_atom": 25, "magnetic_order_without_4f_moments": "none"}, "notes_on_the_results": {"notes": ["Every transition is moved up by 0.91 eV, which makes the least direct gap 6.78 eV, as in HSE06. That is also its band gap, to within 0.02 eV.", "The transition across r²SCAN+rVV10's least direct gap, at Γ, is weak: its Kane energy 2|p|²/m is 0.22 eV, as a mean over polarisations. That is summed over the 2 transitions within about 0.03 eV of the lowest. The first transition at that point whose mean Kane energy is 1 eV or more lies 0.09 eV higher. But absorption is strong just above that gap, so the transition across the least direct gap doesn't describe the edge.", "The polarisations' onsets lie close together: their spread, from where one reaches 1 per μm to where all do, is 0.03 eV.", "Up to 14 eV, the mean ε₂, smoothed by 0.1 eV, has peaks of 4.7 at 7.1 eV and 5.2 at 10.1 eV."]}, "run_times": {"this_property": ["Our DFT code, HSE06 single point with band energies (20 atoms, 12 k-points, bands at 8 k-points): 3.1 min on 16 vCPUs (Intel Xeon).", "Our DFT code, r²SCAN+rVV10 single point with independent-particle optics (20 atoms, 36 k-points, 18-point k-mesh for the optics, 185 bands, k·p interpolation between the k-points): 42 s on 16 vCPUs (Intel Xeon).", "Our DFT code, r²SCAN+rVV10 single point with independent-particle optics (20 atoms, 36 k-points, 1 k-point for the optics, 69 empty bands): 34 s on 16 vCPUs (Intel Xeon).", "Together these used 70 vCPU-minutes."]}}